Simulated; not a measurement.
{"formula": "Ba11Bi10", "space_group": "I4/mmm", "property": "electric field gradients and quadrupole couplings", "method": {"name": "r²SCAN+rVV10", "program": "dft", "known_error": "These runs use the DFT code's usual PAW data, as the ground state did."}, "notes": ["Spin–orbit coupling is left out, which can move the gradients at and beside Bi. In our tests it moved some heavy elements' by next to nothing, and Bi's in Bi₂Se₃ by over half.", "The gradients are those of the magnetic state, whose order, uneven filling of the orbitals or slight distortion can give a site a gradient or an asymmetry that the structure's symmetry forbids. Where it makes a site's atoms differ, the largest is given. An NQR line leaves out the hyperfine field of that order, which would split it.", "The remaining notes are on the crystal's structure and ground state.", "A real form can lie above another if it is made at high pressure or temperature. DFT can also misrank two forms, as r²SCAN puts rutile above anatase, and hcp Co above bcc."], "caution": "Some of these results are doubtful; see the notes after them.", "values": {"sites": {"Ba1": {"Vzz_1e21_V_per_m2": -0.98, "asymmetry": 0.0, "isotope": "137Ba", "quadrupole_coupling_size_MHz": 5.58, "highest_NQR_line_MHz": 2.79}, "Ba2": {"Vzz_1e21_V_per_m2": -10.6, "asymmetry": 0.34, "isotope": "137Ba", "quadrupole_coupling_size_MHz": 60.3, "highest_NQR_line_MHz": 30.7}, "Ba3": {"Vzz_1e21_V_per_m2": -7.59, "asymmetry": 0.49, "isotope": "137Ba", "quadrupole_coupling_size_MHz": 43.3, "highest_NQR_line_MHz": 22.5}, "Ba4": {"Vzz_1e21_V_per_m2": 4.73, "asymmetry": 0.13, "isotope": "137Ba", "quadrupole_coupling_size_MHz": 27.0, "highest_NQR_line_MHz": 13.5}, "Bi1": {"Vzz_1e21_V_per_m2": 10.4, "asymmetry": 0.0, "Vzz_axis": "along c", "isotope": "209Bi", "quadrupole_coupling_size_MHz": 107, "highest_NQR_line_MHz": 17.8}, "Bi2": {"Vzz_1e21_V_per_m2": 16.6, "asymmetry": 0.0, "Vzz_axis": "along c", "isotope": "209Bi", "quadrupole_coupling_size_MHz": 169, "highest_NQR_line_MHz": 28.2}, "Bi3": {"Vzz_1e21_V_per_m2": -59.8, "asymmetry": 0.01, "Vzz_axis": "along c", "isotope": "209Bi", "quadrupole_coupling_size_MHz": 611, "highest_NQR_line_MHz": 102}, "Bi4": {"Vzz_1e21_V_per_m2": 27.0, "asymmetry": 0.88, "Vzz_axis": "at right angles to c (towards a neighbouring Bi)", "isotope": "209Bi", "quadrupole_coupling_size_MHz": 276, "highest_NQR_line_MHz": 42.9}, "Bi5": {"Vzz_1e21_V_per_m2": 81.5, "asymmetry": 0.55, "Vzz_axis": "towards a neighbouring Bi", "isotope": "209Bi", "quadrupole_coupling_size_MHz": 831, "highest_NQR_line_MHz": 135}}}, "structure": {"cell": {"a": 13.285, "c": 19.575}, "sites": [["Ba", "4e", 0, 0, 0.345], ["Ba", "8h", 0.168, 0.168, 0], ["Ba", "16n", 0, 0.2512, 0.1908], ["Ba", "16n", 0, 0.3301, 0.3957], ["Bi", "4d", 0, 0.5, 0.25], ["Bi", "4e", 0, 0, 0.1182], ["Bi", "8h", 0.3805, 0.3805, 0], ["Bi", "8i", 0.359, 0, 0], ["Bi", "16m", 0.2107, 0.2107, 0.32]], "relaxed_in": "r²SCAN+rVV10", "starting_structure": "a calculated one from the Materials Project"}, "ground_state": {"method": "r²SCAN+rVV10", "program": "dft", "energy_above_hull_meV_per_atom": 11, "magnetic_order": "ferromagnetic", "kind_of_order_is_decided_in_this_method": false}, "notes_on_the_results": {"notes": ["The gradients are for atoms at rest. Vzz is the tensor's principal value of largest size. A coupling is the size of eQVzz/h, for the isotope's tabulated quadrupole moment Q (Stone, IAEA, INDC(NDS)-0833, 2021, and for Bi arXiv:2503.19488). A site's number counts its element's sites in the structure's order.", "At Bi4, a coarser mesh of k-points changes the gradient by 5%.", "By Löwdin's projections in the DFT code, Bi3's p orbital along the axis of Vzz holds 1.32 electrons, and the two across it 1.04 each on average; Bi4's p orbital along the axis of Vzz holds 1.16 electrons, and the two across it 1.33 each on average; Bi5's p orbital along the axis of Vzz holds 0.96 electrons, and the two across it 1.37 each on average. These counts move charge from anions to cations, so they compare only between sites with like neighbours, and to about 0.03 electron. In our tests such counts followed large changes of a gradient, but not always those of about 10%.", "At Ba1, Ba2, Ba3 and Ba4, a coarser mesh of k-points may change the gradient by up to a quarter, or by 0.04 × 10²¹ V/m² where it is small.", "Where the asymmetry is near 1, Vzz's sign and axis say little.", "The remaining notes are on the crystal's structure and ground state.", "The crystal lies 11 meV per atom above another structure of this formula, one built by analogy with a form of Ba₁₁Sb₁₀, in space group Immm.", "The magnetic order is undecided, since a rougher run with opposed spins, which are slight within the atomic spheres, ended near or below parallel spins and wasn't followed up. DFT often gives a metal weak moments that the real one lacks, so this one's may not be real.", "We don't give the band gap with spin–orbit coupling, which is in doubt."]}, "run_times": {"this_property": ["r²SCAN+rVV10 single point with electric field gradients (42 atoms, 75 k-points, spin-polarised): 4.0 min on 16 vCPUs (Intel Xeon).", "r²SCAN+rVV10 single point with electric field gradients on a coarser k-mesh as a check (42 atoms, 3×3×3 k-mesh, spin-polarised): 64 s on 16 vCPUs (Intel Xeon).", "r²SCAN+rVV10 single point (42 atoms, 75 k-points, spin-polarised): 4.3 min on 16 vCPUs (AMD EPYC).", "Together these used 2.5 vCPU-hours."]}}